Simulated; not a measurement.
{"formula": "CdSiAsP", "space_group": "Cc", "property": "orbital make-up of the electronic states", "method": {"name": "r²SCAN, with Löwdin's projections of the states", "program": "our DFT code", "known_error": "In our tests on 61 crystals, our DFT code and VASP agreed within 0.05 eV on a centre and 1 point on a share nine times in ten, but another choice of orbitals often changes a share by 10 to 60% of itself, and typically moves a centre by 0.1 eV, or by 0.3 for an early metal's d and 0.7 for a metal's p."}, "notes": ["Our DFT code projects the states on free atoms' orbitals, made orthogonal by Löwdin's method, and our own script averages over energy, so counts and shares are approximate.", "A shell's centre is the mean energy of the middle 80% of its filled states, over all its element's atoms, and its marks are the means around their 10% and 90% points. Its count includes its share of the bonds, so a formally empty shell has one too.", "In our tests against measurement (in arXiv:1505.05245 and arXiv:2007.11150), r²SCAN put the d states of Zn and Cd 1.6 to 3.2 eV too high.", "Energies are from the valence-band top, and states are counted down to −17 eV. A shell may have gaps between its marks, so its centre is a mean and needn't be a level. Weight in a distant band can pull a mark far out, and the centre too.", "The shares of the highest filled and the lowest empty state are means over any states that are degenerate with them. Those within 0.3 eV can differ, since a flatter band nearby can outweigh that state.", "The remaining notes are on the crystal's structure and ground state.", "The gap in r²SCAN is typically 20 to 30% too narrow, by our tests."], "caution": "Some of these results are doubtful; see the notes after them.", "values": {"filled_shells": {"Cd 4d": {"electrons_per_atom": 10.0, "centre_eV": -8.43, "lower_mark_eV": -8.7, "upper_mark_eV": -8.0}, "Si 3p": {"electrons_per_atom": 2.4, "centre_eV": null, "lower_mark_eV": null, "upper_mark_eV": -2.0}, "As 4s": {"electrons_per_atom": 1.6, "centre_eV": -10.75, "lower_mark_eV": -12.7, "upper_mark_eV": -4.7}, "As 4p": {"electrons_per_atom": 4.0, "centre_eV": -2.63, "lower_mark_eV": -6.6, "upper_mark_eV": -0.6}, "P 3p": {"electrons_per_atom": 4.1, "centre_eV": -3.03, "lower_mark_eV": -7.1, "upper_mark_eV": -0.7}}, "shares_within_0.3_eV_of_the_valence_band_top_percent": {"As 4p": 49, "P 3p": 39, "Cd 4d": 3, "Si 3p": 3, "the rest": 6}, "shares_within_0.3_eV_of_the_conduction_band_bottom_percent": {"Si 3p": 42, "As 4s": 6, "As 4p": 6, "P 3p": 4, "the rest": 41}, "shares_of_the_highest_filled_state_percent": {"As 4p": 47, "P 3p": 43, "Cd 4d": 3, "Si 3p": 2, "the rest": 5}, "shares_of_the_lowest_empty_state_percent": {"Si 3p": 45, "As 4s": 7, "As 4p": 5, "P 3p": 3, "the rest": 40}}, "structure": {"cell": {"a": 8.217, "b": 8.213, "c": 6.694, "beta": 127.05}, "sites": [["Cd", "4a", 0, 0.1332, 0], ["Si", "4a", 0.0128, 0.38, 0.5], ["As", "4a", 0.1545, 0.1443, 0.7493], ["P", "4a", 0.1121, 0.3991, 0.251]], "relaxed_in": "r²SCAN", "starting_structure": "a calculated one from the Open Quantum Materials Database"}, "ground_state": {"method": "r²SCAN", "program": "our DFT code", "energy_above_hull_meV_per_atom": 3, "magnetic_order": "none"}, "notes_on_the_results": {"notes": ["Part of Si 3p lies far down, among the s bands, which pull its lower mark down to −11.2 eV, and can pull its centre too, which comes out at −5.37 eV, so neither is given as a value.", "The rest of the states lies in shells that aren't named, such as most elements' outer s, or in no orbital, as between the atoms. At the conduction-band bottom it is so large that the named shells are a poor description. Most metals' empty p shells aren't projected on, so their neighbours' counts and shares take in part of that weight."]}, "run_times": {"this_property": ["Our DFT code, r²SCAN single point with density of states (8 atoms, 5×5×5 k-mesh, 11×11×11 k-mesh for the density of states): 28 s on 16 vCPUs (AMD EPYC)."]}}